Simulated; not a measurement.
{"formula": "ScCoNiP2", "space_group": "I-4m2", "property": "band gap", "method": {"name": "HSE06, without phonons or spin–orbit coupling", "program": "dft", "known_error": "In our tests HSE06 closed several narrow gaps, of up to 0.3 eV, and an optical one of 0.75 eV. A zero can also be false where the real crystal has a lower symmetry."}, "notes": ["The run keeps the crystal's symmetry, so it could miss a gap that needs orbitals or charges to order.", "The remaining notes are on the crystal's structure and ground state.", "r²SCAN puts the magnetic metals Cr, Fe and Co too low in energy beside many of their compounds, so one that has been made can seem unstable, most of all where that element is among its competing phases.", "r²SCAN can give a metal moments that are too large, or that the real one lacks, and can choose the wrong order."], "values": {"band_gap_eV": 0.0}, "structure": {"cell": {"a": 3.697, "c": 9.349}, "sites": [["Sc", "2a", 0, 0, 0], ["Co", "2c", 0, 0.5, 0.25], ["Ni", "2d", 0, 0.5, 0.75], ["P", "4e", 0, 0, 0.3819]], "relaxed_in": "r²SCAN", "starting_structure": "a calculated one from the Alexandria database"}, "ground_state": {"method": "r²SCAN", "program": "dft", "energy_above_hull_meV_per_atom": 35, "band_gap_eV": 0.0, "magnetic_order": "antiferromagnetic"}, "run_times": {"this_property": ["HSE06 single point with band energies (10 atoms, 150 k-points, bands at 12 k-points, spin-polarised): 70 s on 16 vCPUs (AMD EPYC).", "HSE06 single point (10 atoms, 150 k-points, spin-polarised): 41 s on 16 vCPUs (AMD EPYC).", "Together these used 30 vCPU-minutes."]}}